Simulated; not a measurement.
{"formula": "CaLa4Se5", "space_group": "I4/m", "property": "orbital make-up of the electronic states", "method": {"name": "r²SCAN+rVV10, with Löwdin's projections of the states", "program": "our DFT code", "known_error": "In our tests on 61 crystals, our DFT code and VASP agreed within 0.05 eV on a centre and 1 point on a share nine times in ten, but another choice of orbitals often changes a share by 10 to 60% of itself, and typically moves a centre by 0.1 eV, or by 0.3 for an early metal's d and 0.7 for a metal's p."}, "notes": ["Our DFT code projects the states on free atoms' orbitals, made orthogonal by Löwdin's method, and our own script averages over energy, so counts and shares are approximate.", "A shell's centre is the mean energy of the middle 80% of its filled states, over all its element's atoms, and its marks are the means around their 10% and 90% points. Its count includes its share of the bonds, so a formally empty shell has one too.", "Energies are from the Fermi level, and states are counted down to −12 eV, or −17 for La 5d and Se 4p. A shell may have gaps between its marks, so its centre is a mean and needn't be a level. Weight in a distant band can pull a mark far out, and the centre too.", "Densities of states are of both spins, and are converged to about 5%, except beside narrow peaks and in dips. Those at the Fermi level are averaged over about 0.1 eV, so beside a steep edge they take in its tail.", "The rest of the states lies in shells that aren't named, such as most elements' outer s, or in no orbital, as between the atoms. Most metals' empty p shells aren't projected on, so their neighbours' counts and shares take in part of that weight.", "The empty d shell of Ca is projected on for the shares, and not for the counts.", "The d shells of Ca and La are wide enough to take in part of the neighbours' states, so their weight in the filled states and at the Fermi level can be too high.", "The f shell of La is empty in the free atom, so its count is mixed in from other states, and its weight in the filled states and at the Fermi level depends much on the projection.", "These states are calculated without spin–orbit coupling, which would split Se 4p."], "structure": {"cell": {"a": 9.561, "c": 6.049}, "sites": [["Ca", "2a", 0, 0, 0], ["La", "8h", 0.1982, 0.4019, 0], ["Se", "2b", 0, 0, 0.5], ["Se", "8h", 0.0981, 0.7087, 0]], "relaxed_in": "r²SCAN+rVV10", "starting_structure": "a calculated one from the Alexandria database"}, "values": {"filled_shells": {"La 5d": {"electrons_per_atom": 2.2, "centre_eV": null, "lower_mark_eV": null, "upper_mark_eV": -0.3}, "La 4f": {"electrons_per_atom": 0.2, "centre_eV": -2.47, "lower_mark_eV": -4.7, "upper_mark_eV": -0.1}, "Se 4p": {"electrons_per_atom": 4.6, "centre_eV": -4.42, "lower_mark_eV": -5.4, "upper_mark_eV": -3.7}}, "states_at_the_fermi_level_per_eV_per_atom": 0.48, "mean_states_per_eV_per_atom_in_ranges_from_the_fermi_level": {"−1.5 to 0 eV": 0.26, "−0.3 to 0 eV": 0.44, "0 to 0.3 eV": 0.59, "0 to 1.5 eV": 1.29}, "shares_at_the_fermi_level_percent": {"La 5d": 68, "La 4f": 15, "Se 4p": 6, "Ca 3d": 5, "the rest": 6}, "states_at_the_fermi_level_per_eV_per_atom_of_its_element": {"Ca 3d": 0.25, "La 5d": 0.82, "La 4f": 0.19, "Se 4p": 0.057}}, "ground_state": {"method": "r²SCAN+rVV10", "program": "our DFT code", "energy_above_hull_meV_per_atom": 26, "magnetic_order": "none"}, "notes_on_the_results": {"notes": ["Part of La 5d lies far down, among the s bands, which pull its lower mark down to −9.6 eV, and can pull its centre too, which comes out at −3.34 eV, so neither is given as a value.", "Within 1.5 eV of the Fermi level the density of states, per eV and atom and averaged over about 0.1 eV, is highest (5.79) at the upper end of that range. Within 1.5 eV of the Fermi level it is lowest (0.056) at the lower end of that range."]}, "run_times": {"this_property": ["Our DFT code, r²SCAN+rVV10 single point with density of states, 2 runs (10 atoms, 7×7×7 k-mesh, 13×13×13 k-mesh for the density of states): 44 to 52 s each on 16 vCPUs (AMD EPYC).", "Of these, the runs added for the analysis of the shells (methods run: r²SCAN+rVV10) used 14 vCPU-minutes.", "Of these, the runs added for the analysis of the Fermi level (methods run: r²SCAN+rVV10) used 12 vCPU-minutes.", "A calculation may also rest on runs that weren't added for it."]}}